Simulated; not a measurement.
{"formula": "TmScIn2Te4", "space_group": "P2/m", "property": "optical response and colour of a metal", "method": {"name": "r²SCAN+rVV10", "program": "our DFT code", "known_error": "In our tests on 21 metals, its reflectance near 633 nm missed the measured one by 4 percentage points in the median, but by 19 to 28 in copper, TiN and AuAl₂, and in an earlier test by 38 in VN."}, "notes": ["The spectrum is that of independent particles, without local fields or spin–orbit coupling. The free electrons' damping isn't calculated, but taken as 0.1 eV. The transitions between bands are smeared by 0.1 eV, and their lifetimes, which would smooth peaks and dips, are left out.", "A reflectance is a flat surface's at normal incidence, and the colour is that of its mirror reflection in daylight. They and ε are means over polarisations. The film is free-standing and has that mean ε, and the sunlight is AM1.5G. The sphere is far smaller than the wavelength, and a value for a range is a mean over photon energy.", "The 4f electrons of Tm are held in the core, so every transition from or to them is missing.", "The remaining notes are on the crystal's structure and ground state.", "Tm is calculated as trivalent, with its 4f electrons held in the core, so their moment and levels are left out. Its PAW file is pslibrary's, regenerated with an added f projector that was set by agreement with VASP.", "The ground state's values with spin–orbit coupling are our DFT code's without it, plus the changes that VASP finds in r²SCAN, since our DFT code can't add it with our PAW files that hold 4f electrons in the core."], "caution": "Some of these results are doubtful; see the notes after them.", "structure": {"cell": {"a": 7.38, "b": 4.26, "c": 8.32, "beta": 107.16}, "sites": [["Tm", "1a", 0, 0, 0], ["Sc", "1e", 0.5, 0.5, 0], ["In", "1f", 0, 0.5, 0.5], ["In", "1g", 0.5, 0, 0.5], ["Te", "2m", 0.2694, 0, 0.7872], ["Te", "2n", 0.2459, 0.5, 0.2168]], "relaxed_in": "r²SCAN+rVV10", "starting_structure": "a calculated one from the Alexandria database"}, "values": {"unscreened_plasma_energy_of_free_electrons_eV": null, "polarisation_of_plasmon_and_onset": "none, as they are those of the mean ε", "lowest_plasmon_eV": null, "interband_onset_eV": 1.26, "reflectance_percent": {"450 nm": 47, "550 nm": 42, "633 nm": 39, "650 nm": 39}, "permittivity_at_633_nm": {"ε1": 18, "ε2": 4.8}, "interband_ε2": {"0.5 eV": 0.11, "0.75 eV": 0.22, "1 eV": 0.45, "1.25 eV": 0.95, "1.5 eV": 2.8, "2 eV": 5.1, "3 eV": 16, "5 eV": 9.1}, "colour_CIELAB": {"L*": 71, "a*": -1, "b*": -5, "C*": 5}, "sunlight_absorbed_by_an_opaque_piece_percent": 62, "daylight_through_a_10_nm_film_percent": 33, "width_of_hyperbolic_range_eV": 0.0, "absorption_of_a_small_sphere_in_water_um2_per_um3": {"400 to 700 nm": 5.9, "700 to 1350 nm": 0.74}, "mean_interband_ε2_from_800_to_2500_nm": 0.83}, "ground_state": {"method": "r²SCAN+rVV10", "program": "our DFT code", "energy_above_hull_meV_per_atom": 26, "magnetic_order_without_4f_moments": "none"}, "notes_on_the_results": {"notes": ["In this method it is a semimetal, whose few free carriers depend on how the Fermi level is smeared. Their plasma energy comes out about 0.8 eV, which is too rough to count as a value, and the plasmon gets none either.", "Up to 8 eV, the mean ε₂ of the transitions between bands has local peaks of 18 at 2.8 eV, 19 at 3.7 eV and 3.3 at 7.4 eV. It first reaches 1 at 1.26 eV.", "At 633 nm, depending on the polarisation, the reflectance runs from 38 to 41%, a contrast of 3 points.", "The absorption of a small sphere of it in water has no strong, clear peak between 0.5 and 5 eV, but rises to 53 μm² per μm³ by 5 eV. The sphere's plasmon needs ε₁ near −3.5 and a small ε₂.", "From 3.88 eV to 4.35 eV, ε₁ is negative for one polarisation and positive for another. But to count as hyperbolic it has to be larger in size than ε₂ in both, and no such range is 0.05 eV wide. Within that stretch it comes nearest at 4.01 eV, where ε is −2.9 + 24i perpendicular to the ab plane and 1.8 + 14i along a.", "The remaining notes are on the crystal's structure and ground state.", "The ground state's bands, in r²SCAN+rVV10, touch or overlap only slightly, and that functional can close a real gap."]}, "run_times": {"this_property": ["Our DFT code, r²SCAN+rVV10 single point with independent-particle optics (8 atoms, 240 k-points, 120-point k-mesh for the optics, 134 bands, k·p interpolation between the k-points): 3.2 min on 16 vCPUs (Intel Xeon)."]}}